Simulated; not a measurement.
{"material": "amorphous In₂O₃", "defect": "interstitial C", "method": "These results are calculated by density functional theory, in the hybrid HSE06 unless a key names another functional. The film is modelled by 6 periodic cells, with no surface, which were chosen from 8 for a low energy and a wide gap. First the learned potential PET-MAD-S 1.6 quenched them from the melt at about 60 K/ps, with springs to keep hot anions from pairing. r²SCAN then aged each by keeping whichever of over 100 local disturbances lowered it, and r²SCAN+rVV10 relaxed it to zero stress. Plain r²SCAN then relaxed its atoms once more. Each site is a random hollow of a cell. The film only relaxes about the defect, and isn't melted or annealed with it, so an impurity that was there during growth may be bonded otherwise. The search can move the defect by a bond or more, and to another place at each charge. Our plane-wave PAW DFT code relaxed each charge at fixed volume and spin, first in r²SCAN (500 eV) from distorted starts and from the neighbouring charges' structures, and then in HSE06 (450 eV) from the best of those, at the k-point (¼, ¼, ¼), with Γ too for the band edges. Spin–orbit coupling and zero-point motion are left out. Charged cells have Kumagai and Oba's correction, and vertical levels that of Gake et al., both in our own code, with the film's dielectric constants from perturbation theory in r²SCAN, at Γ in one to three of its cells.", "known_error": "In our tests, mostly on vacancies, H and main-group guests in oxides and nitrides, a site's thermodynamic level in HSE06 moved by 0.05 eV in VASP at the same structures (root mean square), by 0.2 in a cell four times as large, and by 0.2 with 60% more starts, which moved a mean of six sites by 0.1. Most hardly moved, and a few by 1 eV or more. Those starts moved HSE06's vertical levels by 0.4 eV, and formation energies in both HSE06 and r²SCAN by 0.2, apart from two sites in Si₃N₄. Where we compared them, HSE06's gaps of such cells lay from about 1.5 eV under measured ones (SiO₂ and AlN) to about 1 over (Nb₂O₅), so whether a level near an edge is in a real film's gap isn't settled.", "check_against_measurements": "In HSE06, eleven vertical levels in amorphous oxides were 0.9 eV from measured absorption, photoemission and detrapping energies (root mean square), which misses our bar of 0.6, though an absorption also has the attraction that these leave out. The error in a change was 1.2 eV, against 2.1 for predicting none. HSE06's thermodynamic levels in two silicate glasses failed against redox potentials in melts: under 80% of pairs were in order, and changes were worse than predicting none. A melt compensates each charge and these cells don't, and the errors follow the defect's charge, by about 1 eV for each unit.", "warnings": [], "definitions": "A level is the Fermi level at which two relaxed charges are equal in energy, whatever barrier lies between them. A vertical level keeps the atoms of its first charge, and has no attraction between electron and hole. Each method's edges are its own highest filled and lowest empty levels of the same cell with nothing added. They can be tail states, and they and the film's own traps can lie on the miscoordinated atoms that a fast quench leaves. U is the level at which a charge gains an electron less that at which it loses one. It is given only at sites where every carrier is on or beside the defect, and the spin on the C changes in both steps with no bond between anions made or broken, so its mean needn't be the difference of the mean levels. A carrier counts as spread if under about half of it lies in a sphere of 15 atoms' volume. So small a cell can't hold a shallow, hydrogen-like state. A state with no unpaired electron is spin-restricted. Each method has its own state of each charge, which is the lowest that it found, except that one with a spread carrier has to be 0.7 eV lower to count, and one with a carrier trapped elsewhere 0.5 eV. Charges that weren't tried can be lower, as the film itself can trap further carriers. A bond is any contact within 0.45 Å of the covalent radii's sum that no third atom bridges at over 80°. Formation energies have the Fermi level at the method's own valence edge, and exchange atoms with graphite. They leave out what the glass itself gained, where undoing the defect shows a gain. If the C held all the change, its formal valence would be the charge. An atom's spin or share is that in its Voronoi cell.", "charges_tried": ["+4", "+3", "+2", "+1", "0", "−1", "−2", "−3", "−4"], "site": "1 of 6", "place_angstrom": [6.29, 2.63, 10.61], "the_host_cells_atoms_by_number_of_bonds_in_r2scan": {"In": {"5": 13, "6": 28, "7": 1}, "O": {"3": 12, "4": 51}}, "structure_before_relaxing_made_from_the_r2scan_host": {"lattice_angstrom": [[11.032, 0.12, -0.12], [0.121, 11.403, -0.137], [-0.122, -0.139, 10.785]], "positions_angstrom": {"In1": [1.84, 6.7, 9.29], "In2": [9.65, 4.87, 6.31], "In3": [7.88, 2.33, 7.94], "In4": [6.54, 10.0, 7.52], "In5": [6.27, 4.1, 5.9], "In6": [9.14, 10.82, 5.7], "In7": [10.49, 5.0, 2.98], "In8": [1.48, 9.78, 8.03], "In9": [4.71, 3.44, 9.56], "In10": [9.07, 2.32, 4.21], "In11": [7.63, 8.54, 10.56], "In12": [1.3, 7.07, 5.53], "In13": [3.9, 9.38, 10.35], "In14": [7.4, 5.58, 8.67], "In15": [5.98, 8.79, 2.44], "In16": [9.4, 11.39, 9.0], "In17": [10.43, 6.89, 0.0], "In18": [6.09, 0.4, -0.04], "In19": [8.51, 10.86, 2.52], "In20": [4.2, 5.75, 4.13], "In21": [5.63, 0.68, 4.68], "In22": [3.38, 11.33, 2.55], "In23": [8.11, 2.72, 0.98], "In24": [0.84, 10.87, 4.02], "In25": [10.73, 3.53, 9.24], "In26": [0.56, 1.65, 6.93], "In27": [2.47, 4.25, 6.71], "In28": [9.64, 7.98, 3.02], "In29": [0.61, 9.61, 0.47], "In30": [5.18, 3.11, 2.17], "In31": [4.46, 6.92, 7.6], "In32": [0.08, 1.75, 1.26], "In33": [7.37, 5.61, 2.56], "In34": [3.83, 9.44, 5.34], "In35": [2.07, 2.82, 3.87], "In36": [2.38, 7.63, 2.38], "In37": [2.73, 0.99, 10.05], "In38": [7.23, 7.51, 5.22], "In39": [3.84, 1.33, 7.13], "In40": [9.63, 8.28, 7.76], "In41": [2.28, 4.39, 0.65], "In42": [5.04, 6.34, 0.45], "O43": [11.32, 8.32, 9.04], "O44": [1.25, 2.34, 10.48], "O45": [8.19, 3.18, 5.94], "O46": [7.68, 1.35, 9.94], "O47": [2.03, 0.44, 7.96], "O48": [2.35, 4.81, 4.66], "O49": [10.49, 6.82, 6.45], "O50": [4.59, 5.3, 6.25], "O51": [3.22, 8.25, 8.75], "O52": [1.77, 9.74, 2.3], "O53": [2.76, 11.08, 4.61], "O54": [3.21, 3.07, 8.21], "O55": [5.43, 2.2, 6.05], "O56": [7.74, 0.29, 7.35], "O57": [4.25, 8.27, 1.21], "O58": [9.4, 1.28, 2.34], "O59": [3.17, 7.62, 4.33], "O60": [4.07, -0.02, 0.77], "O61": [2.27, 2.23, 5.83], "O62": [5.77, 9.8, 9.49], "O63": [5.76, 6.7, 9.25], "O64": [0.51, 6.91, 3.53], "O65": [2.31, 6.27, 7.27], "O66": [6.32, 3.76, 8.32], "O67": [4.71, 1.2, 9.24], "O68": [3.56, 5.47, -0.8], "O69": [9.75, 8.83, 0.98], "O70": [7.11, 10.25, 1.09], "O71": [8.75, 7.01, 9.4], "O72": [9.45, 6.16, 1.63], "O73": [8.15, 9.0, 6.35], "O74": [1.39, 7.55, 0.58], "O75": [6.29, 4.51, 0.84], "O76": [9.89, 3.36, 0.29], "O77": [3.86, 2.96, 0.55], "O78": [7.71, 0.51, 4.41], "O79": [5.44, 8.33, 6.4], "O80": [8.49, 3.82, 2.78], "O81": [10.48, 10.32, 7.35], "O82": [6.51, 1.6, 1.68], "O83": [0.45, 3.77, 7.38], "O84": [7.8, 9.0, 3.48], "O85": [1.85, 9.01, 6.16], "O86": [5.81, 4.33, 3.77], "O87": [10.61, 3.81, 4.65], "O88": [10.48, 0.92, 5.24], "O89": [7.49, 5.86, 6.55], "O90": [0.61, 5.17, 10.15], "O91": [10.02, 1.73, 8.23], "O92": [4.06, 1.83, 3.42], "O93": [5.01, 10.98, 6.34], "O94": [8.71, 6.36, 4.12], "O95": [8.34, 9.6, 8.96], "O96": [6.86, 7.3, 1.11], "O97": [2.03, 10.34, 10.03], "O98": [5.9, 6.99, 3.65], "O99": [10.11, 9.96, 3.85], "O100": [1.35, 1.07, 2.79], "O101": [1.04, 3.75, 2.24], "O102": [5.05, 10.3, 3.54], "O103": [3.52, 5.69, 2.01], "O104": [8.98, 4.29, 8.34], "O105": [10.66, 11.5, -0.05], "C106": [6.29, 2.63, 10.61]}}, "gap_in_hse06_ev": 2.2, "gap_in_r2scan_ev": 1.18, "levels": [{"charges": "+4/+3", "above_valence_edge_in_hse06_ev": null, "below_conduction_edge_in_hse06_ev": null, "notes_on_hse06": ["Here there is no value, as a carrier is spread over the cell at charge +3."]}, {"charges": "+3/+2", "above_valence_edge_in_hse06_ev": null, "below_conduction_edge_in_hse06_ev": null, "notes_on_hse06": ["Here there is no value, as a carrier is spread over the cell at charge +3."]}, {"charges": "+2/+1", "above_valence_edge_in_hse06_ev": null, "below_conduction_edge_in_hse06_ev": null, "notes_on_hse06": ["Here there is no value, as a carrier is spread over the cell at charge +1."]}, {"charges": "+1/0", "above_valence_edge_in_hse06_ev": null, "below_conduction_edge_in_hse06_ev": null, "notes_on_hse06": ["Here there is no value, as a carrier is spread over the cell at charge +1."]}, {"charges": "0/−1", "above_valence_edge_in_hse06_ev": 3.67, "below_conduction_edge_in_hse06_ev": -1.47, "notes_on_hse06": ["Here it lies above the conduction edge, so charge −1 is at best metastable.", "Here a carrier lies mainly on the film's atoms beyond the defect's first neighbours at charge 0, in a trap that the film has anyway or that the defect made."]}, {"charges": "−1/−2", "above_valence_edge_in_hse06_ev": 2.96, "below_conduction_edge_in_hse06_ev": -0.76, "above_valence_edge_in_r2scan_ev": 2.21, "notes_on_hse06": ["Here it lies above the conduction edge, so charge −2 is at best metastable."]}, {"charges": "−2/−3", "above_valence_edge_in_hse06_ev": null, "below_conduction_edge_in_hse06_ev": null, "notes_on_hse06": ["Here there is no value, as a carrier is spread over the cell at charge −3."]}, {"charges": "−3/−4", "above_valence_edge_in_hse06_ev": null, "below_conduction_edge_in_hse06_ev": null, "notes_on_hse06": ["Here there is no value, as a carrier is spread over the cell at charge −3 and −4."]}, {"charges": "+4/+2", "above_valence_edge_in_hse06_ev": 2.44, "below_conduction_edge_in_hse06_ev": -0.24, "notes_on_hse06": ["Here it lies above the conduction edge, so charge +2 is at best metastable.", "Here a carrier lies mainly on the film's atoms beyond the defect's first neighbours at charge +2, in a trap that the film has anyway or that the defect made."]}, {"charges": "+2/0", "above_valence_edge_in_hse06_ev": 2.86, "below_conduction_edge_in_hse06_ev": -0.67, "notes_on_hse06": ["Here it lies above the conduction edge, so charge 0 is at best metastable.", "Here a carrier lies mainly on the film's atoms beyond the defect's first neighbours at charge +2 and 0, in a trap that the film has anyway or that the defect made."]}, {"charges": "0/−2", "above_valence_edge_in_hse06_ev": 3.31, "below_conduction_edge_in_hse06_ev": -1.12, "notes_on_hse06": ["Here it lies above the conduction edge, so charge −2 is at best metastable.", "Here a carrier lies mainly on the film's atoms beyond the defect's first neighbours at charge 0, in a trap that the film has anyway or that the defect made."]}], "vertical_levels": [{"from_charge": "−1", "to_charge": "0", "above_valence_edge_in_hse06_ev": 1.49, "below_conduction_edge_in_hse06_ev": 0.71}, {"from_charge": "−2", "to_charge": "−1", "above_valence_edge_in_hse06_ev": 1.92, "below_conduction_edge_in_hse06_ev": 0.28}], "states_in_hse06": [{"charge": "+4", "unpaired_electrons": 0, "lowest_of_the_charges_tried_at_fermi_levels": "throughout the gap", "formation_energy_in_r2scan_ev": -4.07, "correction_included_in_hse06_ev": 1.66, "bonds_of_the_added_C": "O at 1.26, O at 1.27, O at 1.31 Å", "unpaired_electrons_tried_in_either_method": [0], "starts": {"HSE06": 1, "r²SCAN": 10}, "largest_force_ev_per_angstrom": 0.032, "relaxed_positions_of_atoms_that_moved_over_0.15_angstrom": {"In4": [6.59, 9.84, 7.59], "In5": [6.36, 4.24, 5.99], "In7": [10.38, 5.13, 2.91], "In10": [8.88, 2.36, 4.05], "In12": [1.21, 7.25, 5.58], "In14": [7.37, 5.44, 8.88], "In18": [6.08, 0.3, -0.16], "In19": [8.71, 10.79, 2.4], "In21": [6.11, 0.23, 5.18], "In22": [3.49, 11.15, 2.55], "In23": [7.94, 2.99, 0.7], "In30": [4.13, 2.94, 4.44], "In35": [1.23, 2.8, 4.03], "In37": [2.62, 0.85, 10.06], "O44": [1.42, 2.41, 10.59], "O48": [2.64, 4.42, 4.49], "O53": [2.91, 11.13, 4.54], "O54": [3.36, 3.1, 8.1], "O55": [5.32, 2.05, 5.8], "O56": [7.54, 0.29, 7.03], "O58": [9.24, 1.37, 2.2], "O61": [2.37, 2.19, 5.72], "O66": [6.35, 3.62, 8.04], "O67": [4.62, 1.25, 9.36], "O68": [3.54, 5.31, -0.73], "O69": [9.71, 9.08, 1.1], "O72": [9.44, 6.36, 1.59], "O75": [6.55, 4.51, -0.07], "O77": [4.22, 3.07, 0.88], "O78": [7.91, 0.43, 4.3], "O80": [8.31, 3.91, 2.58], "O82": [6.05, 1.93, 1.44], "O85": [1.82, 9.16, 6.12], "O86": [5.68, 4.27, 3.94], "O87": [10.48, 3.83, 4.52], "O88": [10.61, 0.99, 5.19], "O92": [4.25, 1.83, 2.71], "O93": [4.96, 10.87, 6.58], "O101": [0.86, 3.83, 2.2], "O102": [5.18, 10.27, 3.69], "O105": [10.82, 11.54, -0.06], "C106": [4.74, 2.17, 12.44]}}, {"charge": "+3", "unpaired_electrons": 1, "carriers": "some spread over the cell", "bonds_of_the_added_C": "O at 1.26, O at 1.27, O at 1.31 Å", "atoms_with_most_spin": [{"atom": "In33", "spin": 0.02, "from_the_added_atom_angstrom": 4.3, "bonds": "O at 2.06, O at 2.15, O at 2.16, O at 2.20, O at 2.37 Å"}], "other_minima": [{"uncorrected_energy_over_this_in_hse06_ev": 0.39, "unpaired_electrons": 1, "carriers": "some trapped elsewhere in the film"}], "unpaired_electrons_tried_in_either_method": [1], "starts": {"HSE06": 3, "r²SCAN": 26}, "largest_force_ev_per_angstrom": 0.025, "relaxed_positions_of_atoms_that_moved_over_0.15_angstrom": {"In4": [6.6, 9.84, 7.59], "In5": [6.37, 4.25, 5.99], "In7": [10.38, 5.13, 2.91], "In10": [8.89, 2.36, 4.05], "In12": [1.21, 7.25, 5.58], "In14": [7.37, 5.44, 8.88], "In18": [6.09, 0.3, -0.16], "In19": [8.72, 10.79, 2.39], "In21": [6.11, 0.23, 5.18], "In22": [3.48, 11.16, 2.54], "In23": [7.94, 2.99, 0.7], "In30": [4.13, 2.95, 4.44], "In35": [1.23, 2.79, 4.03], "In37": [2.63, 0.85, 10.06], "O44": [1.43, 2.41, 10.59], "O48": [2.63, 4.43, 4.49], "O53": [2.92, 11.15, 4.54], "O54": [3.35, 3.1, 8.1], "O55": [5.32, 2.05, 5.81], "O56": [7.54, 0.29, 7.03], "O58": [9.24, 1.37, 2.19], "O66": [6.35, 3.62, 8.04], "O67": [4.62, 1.26, 9.37], "O68": [3.54, 5.32, -0.73], "O69": [9.72, 9.08, 1.09], "O72": [9.43, 6.35, 1.59], "O75": [6.56, 4.52, -0.06], "O77": [4.23, 3.08, 0.88], "O78": [7.91, 0.44, 4.3], "O80": [8.32, 3.91, 2.58], "O82": [6.06, 1.93, 1.45], "O85": [1.8, 9.18, 6.1], "O86": [5.69, 4.28, 3.93], "O87": [10.48, 3.83, 4.52], "O88": [10.61, 0.99, 5.19], "O92": [4.25, 1.84, 2.71], "O93": [4.96, 10.87, 6.58], "O101": [0.86, 3.82, 2.21], "O102": [5.18, 10.28, 3.69], "O105": [10.82, 11.54, -0.06], "C106": [4.74, 2.18, 12.44]}}, {"charge": "+2", "unpaired_electrons": 0, "carriers": "some trapped elsewhere in the film", "correction_included_in_hse06_ev": 0.74, "bonds_of_the_added_C": "O at 1.27, O at 1.27, O at 1.29 Å", "shortest_new_or_shortened_unbridged_contacts_between_the_films_cations": ["In30–In35 at 2.75 Å"], "trapped_pairs": [{"what": "a pair of electrons", "mainly_on": [{"atom": "In30", "share": 0.29, "from_the_added_atom_angstrom": 3.0, "bonds": "O at 2.01, O at 2.12, O at 2.23, In at 2.75 Å"}, {"atom": "In35", "share": 0.11, "from_the_added_atom_angstrom": 4.9, "bonds": "O at 2.04, O at 2.07, O at 2.21, O at 2.26, O at 2.31, In at 2.75 Å"}]}], "other_minima": [{"uncorrected_energy_over_this_in_hse06_ev": 0.11, "unpaired_electrons": 0, "carriers": "some spread over the cell"}], "unpaired_electrons_tried_in_either_method": [0, 2], "starts": {"HSE06": 2, "r²SCAN": 39}, "largest_force_ev_per_angstrom": 0.037, "relaxed_positions_of_atoms_that_moved_over_0.15_angstrom": {"In7": [10.37, 5.09, 2.93], "In9": [4.55, 3.47, 9.16], "In19": [8.71, 10.74, 2.47], "In21": [5.9, 0.29, 4.77], "In22": [3.54, 11.26, 2.58], "In23": [8.38, 2.55, 0.98], "In24": [0.95, 10.98, 4.03], "In30": [4.4, 2.84, 3.64], "In32": [0.3, 1.74, 1.22], "In35": [1.68, 3.13, 3.88], "In37": [2.72, 0.9, 9.83], "In39": [3.6, 1.19, 6.66], "In42": [4.92, 6.46, 0.37], "O44": [1.57, 2.44, 10.55], "O48": [2.14, 5.1, 4.77], "O53": [2.89, 11.18, 4.71], "O54": [3.11, 2.88, 7.95], "O55": [5.2, 2.19, 5.62], "O61": [2.05, 2.3, 5.71], "O63": [5.68, 6.49, 9.2], "O67": [4.71, 1.34, 9.33], "O69": [9.72, 8.99, 1.05], "O70": [7.11, 10.4, 1.14], "O72": [9.34, 6.27, 1.6], "O75": [6.16, 4.61, 0.86], "O76": [10.06, 3.26, 0.23], "O77": [4.36, 3.3, 0.7], "O78": [7.9, 0.42, 4.38], "O82": [6.29, 2.43, 1.17], "O92": [5.1, 1.06, 3.04], "O101": [0.89, 3.9, 2.13], "O102": [5.02, 9.97, 3.69], "C106": [5.47, 3.32, 11.72]}}, {"charge": "+1", "unpaired_electrons": 1, "carriers": "some spread over the cell", "bonds_of_the_added_C": "O at 1.26, O at 1.27, O at 1.29 Å", "shortest_new_or_shortened_unbridged_contacts_between_the_films_cations": ["In30–In35 at 2.73 Å"], "atoms_with_most_spin": [{"atom": "In30", "spin": 0.03, "from_the_added_atom_angstrom": 3.0, "bonds": "O at 2.01, O at 2.12, O at 2.23, In at 2.73 Å"}], "other_minima": [{"uncorrected_energy_over_this_in_hse06_ev": 0.08, "unpaired_electrons": 1}, {"uncorrected_energy_over_this_in_hse06_ev": 0.53, "unpaired_electrons": 1, "carriers": "some trapped elsewhere in the film"}], "unpaired_electrons_tried_in_either_method": [1], "starts": {"HSE06": 4, "r²SCAN": 43}, "largest_force_ev_per_angstrom": 0.035, "relaxed_positions_of_atoms_that_moved_over_0.15_angstrom": {"In7": [10.37, 5.09, 2.93], "In9": [4.56, 3.48, 9.16], "In19": [8.72, 10.74, 2.46], "In21": [5.91, 0.29, 4.79], "In22": [3.55, 11.26, 2.58], "In23": [8.37, 2.56, 0.98], "In24": [0.96, 10.97, 4.04], "In30": [4.41, 2.84, 3.64], "In32": [0.3, 1.75, 1.23], "In35": [1.7, 3.13, 3.88], "In37": [2.72, 0.9, 9.84], "In39": [3.6, 1.19, 6.64], "In42": [4.92, 6.45, 0.38], "O44": [1.56, 2.44, 10.55], "O48": [2.13, 5.11, 4.78], "O53": [2.9, 11.19, 4.72], "O54": [3.12, 2.88, 7.94], "O55": [5.21, 2.19, 5.62], "O61": [2.04, 2.31, 5.72], "O63": [5.68, 6.5, 9.21], "O67": [4.71, 1.37, 9.37], "O68": [3.54, 5.32, -0.83], "O69": [9.72, 9.01, 1.06], "O70": [7.1, 10.39, 1.15], "O72": [9.35, 6.28, 1.6], "O75": [6.15, 4.6, 0.84], "O76": [10.06, 3.27, 0.23], "O77": [4.33, 3.29, 0.79], "O78": [7.9, 0.42, 4.37], "O82": [6.29, 2.42, 1.18], "O92": [5.12, 1.05, 3.05], "O101": [0.89, 3.9, 2.13], "O102": [5.01, 9.97, 3.7], "C106": [5.45, 3.31, 11.74]}}, {"charge": "0", "unpaired_electrons": 0, "carriers": "some trapped elsewhere in the film", "bonds_of_the_added_C": "O at 1.37, O at 1.39, O at 1.41, In at 2.15 Å", "shortest_new_or_shortened_unbridged_contacts_between_the_films_cations": ["In30–In35 at 2.73 Å"], "trapped_pairs": [{"what": "a pair of electrons", "mainly_on": [{"atom": "In30", "share": 0.2, "from_the_added_atom_angstrom": 3.0, "bonds": "O at 2.01, O at 2.10, O at 2.19, In at 2.73 Å"}, {"atom": "In35", "share": 0.13, "from_the_added_atom_angstrom": 5.0, "bonds": "O at 2.08, O at 2.12, O at 2.23, O at 2.30, O at 2.37, In at 2.73 Å"}]}], "other_minima": [{"uncorrected_energy_over_this_in_hse06_ev": 1.01, "unpaired_electrons": 2, "carriers": "on or beside the defect"}, {"uncorrected_energy_over_this_in_hse06_ev": 1.02, "unpaired_electrons": 0, "carriers": "on or beside the defect"}], "unpaired_electrons_tried_in_either_method": [0, 2], "starts": {"HSE06": 5, "r²SCAN": 48}, "largest_force_ev_per_angstrom": 0.032, "relaxed_positions_of_atoms_that_moved_over_0.15_angstrom": {"In3": [8.04, 2.31, 7.91], "In9": [4.8, 3.32, 9.29], "In19": [8.7, 10.75, 2.46], "In21": [5.9, 0.34, 4.79], "In22": [3.55, 11.27, 2.6], "In23": [8.27, 2.6, 0.95], "In30": [4.46, 2.9, 3.36], "In32": [0.25, 1.79, 1.26], "In35": [1.8, 3.13, 3.92], "In37": [2.68, 0.9, 9.87], "In39": [3.74, 1.28, 6.84], "In41": [2.37, 4.48, 0.77], "O44": [1.53, 2.44, 10.55], "O48": [2.13, 5.13, 4.84], "O53": [2.89, 11.17, 4.68], "O54": [3.26, 3.01, 8.06], "O55": [5.25, 2.17, 5.66], "O61": [2.15, 2.32, 5.81], "O63": [5.69, 6.49, 9.19], "O66": [6.43, 3.66, 8.07], "O68": [3.44, 5.52, -0.72], "O69": [9.7, 9.03, 1.06], "O70": [7.1, 10.44, 1.13], "O74": [1.29, 7.67, 0.63], "O75": [6.16, 4.73, 0.88], "O76": [9.99, 3.26, 0.22], "O77": [4.25, 3.44, 1.24], "O78": [7.91, 0.42, 4.37], "O82": [6.22, 2.45, 0.98], "O92": [5.14, 1.04, 3.02], "O101": [0.91, 3.89, 2.15], "O102": [5.03, 9.98, 3.71], "O103": [3.42, 5.9, 2.08], "O105": [10.79, 11.58, -0.07], "C106": [5.33, 3.4, 11.38]}}, {"charge": "−1", "unpaired_electrons": 1, "carriers": "on or beside the defect", "formation_energy_in_r2scan_ev": 6.02, "correction_included_in_hse06_ev": 0.01, "bonds_of_the_added_C": "O at 1.38, In at 2.17, In at 2.19, In at 2.55 Å", "atoms_with_most_spin": [{"atom": "C106", "spin": 0.61}, {"atom": "O75", "spin": 0.14, "from_the_added_atom_angstrom": 1.4, "bonds": "C at 1.38, In at 2.17, In at 2.18, In at 2.35 Å"}], "other_minima": [{"uncorrected_energy_over_this_in_hse06_ev": -0.46, "unpaired_electrons": 1, "carriers": "some spread over the cell"}, {"uncorrected_energy_over_this_in_hse06_ev": 0.45, "unpaired_electrons": 3, "carriers": "some away from the defect"}, {"uncorrected_energy_over_this_in_hse06_ev": 1.16, "unpaired_electrons": 3, "carriers": "some away from the defect"}], "unpaired_electrons_tried_in_either_method": [1, 3], "starts": {"HSE06": 4, "r²SCAN": 34}, "largest_force_ev_per_angstrom": 0.036, "relaxed_positions_of_atoms_that_moved_over_0.15_angstrom": {"In14": [7.35, 5.45, 8.77], "In23": [8.1, 2.93, 0.66], "In24": [0.68, 11.05, 3.79], "In30": [5.23, 2.97, 2.24], "In33": [7.4, 5.6, 2.71], "In35": [2.21, 2.77, 3.82], "In42": [4.9, 6.54, 0.4], "O48": [2.45, 4.71, 4.61], "O53": [2.6, 10.97, 4.51], "O58": [9.77, 1.02, 2.57], "O66": [6.36, 3.67, 8.02], "O75": [6.07, 4.87, 1.15], "O76": [10.01, 3.27, 0.26], "O82": [6.67, 1.66, 1.6], "O85": [1.97, 8.96, 6.34], "O92": [4.13, 1.69, 3.44], "O100": [1.51, 1.12, 2.66], "O103": [3.44, 5.84, 2.02], "C106": [6.44, 4.17, 10.77]}}, {"charge": "−2", "unpaired_electrons": 0, "carriers": "on or beside the defect", "formation_energy_in_r2scan_ev": 8.23, "correction_included_in_hse06_ev": 0.21, "bonds_of_the_added_C": "O at 1.49, In at 2.14, In at 2.16, In at 2.24 Å", "other_minima": [{"uncorrected_energy_over_this_in_hse06_ev": 0.4, "unpaired_electrons": 2, "carriers": "some away from the defect"}], "unpaired_electrons_tried_in_either_method": [0, 2], "starts": {"HSE06": 3, "r²SCAN": 20}, "largest_force_ev_per_angstrom": 0.012, "relaxed_positions_of_atoms_that_moved_over_0.15_angstrom": {"In3": [7.97, 2.29, 7.79], "In9": [4.88, 3.36, 9.53], "In11": [7.25, 8.43, 10.31], "In14": [7.34, 5.37, 8.95], "In19": [8.62, 10.72, 2.37], "In23": [8.03, 2.92, 0.59], "In24": [0.71, 11.05, 3.81], "In35": [2.25, 2.77, 3.82], "In38": [7.16, 7.44, 5.34], "In42": [4.92, 6.48, 0.44], "O46": [7.7, 1.22, 9.8], "O48": [2.49, 4.69, 4.63], "O53": [2.63, 11.01, 4.53], "O54": [3.35, 3.13, 8.18], "O55": [5.35, 2.18, 5.91], "O56": [7.74, 0.25, 7.19], "O58": [9.84, 0.92, 2.58], "O63": [5.77, 6.95, 9.27], "O66": [6.38, 3.59, 7.99], "O68": [3.47, 5.58, -0.76], "O69": [9.83, 8.93, 1.2], "O75": [6.06, 4.83, 1.19], "O76": [9.98, 3.23, 0.25], "O78": [7.75, 0.45, 4.27], "O80": [8.53, 3.73, 2.64], "O82": [6.67, 1.63, 1.61], "O85": [1.95, 8.97, 6.32], "O92": [4.16, 1.71, 3.4], "O99": [10.24, 9.81, 4.04], "O100": [1.53, 1.12, 2.65], "O103": [3.43, 5.82, 2.03], "C106": [6.49, 4.22, 10.67]}}, {"charge": "−3", "unpaired_electrons": 1, "carriers": "some spread over the cell", "bonds_of_the_added_C": "O at 1.49, In at 2.14, In at 2.16, In at 2.24 Å", "atoms_with_most_spin": [{"atom": "In12", "spin": 0.02, "from_the_added_atom_angstrom": 7.8, "bonds": "O at 2.08, O at 2.13, O at 2.15, O at 2.15, O at 2.29 Å"}], "unpaired_electrons_tried_in_either_method": [1], "starts": {"HSE06": 2, "r²SCAN": 17}, "largest_force_ev_per_angstrom": 0.029, "relaxed_positions_of_atoms_that_moved_over_0.15_angstrom": {"In3": [7.98, 2.29, 7.78], "In9": [4.88, 3.36, 9.53], "In11": [7.25, 8.43, 10.3], "In14": [7.34, 5.37, 8.95], "In19": [8.63, 10.71, 2.36], "In23": [8.04, 2.92, 0.59], "In24": [0.71, 11.05, 3.81], "In28": [9.67, 7.94, 3.16], "In35": [2.26, 2.77, 3.81], "In38": [7.16, 7.44, 5.34], "In42": [4.92, 6.48, 0.44], "O46": [7.7, 1.22, 9.8], "O48": [2.48, 4.69, 4.63], "O53": [2.64, 11.01, 4.53], "O54": [3.35, 3.13, 8.18], "O55": [5.35, 2.18, 5.91], "O56": [7.75, 0.25, 7.19], "O58": [9.85, 0.92, 2.58], "O63": [5.77, 6.94, 9.27], "O66": [6.38, 3.59, 7.99], "O69": [9.83, 8.94, 1.22], "O75": [6.07, 4.83, 1.19], "O76": [9.98, 3.24, 0.25], "O78": [7.76, 0.44, 4.26], "O80": [8.53, 3.72, 2.64], "O82": [6.67, 1.63, 1.61], "O85": [1.95, 8.97, 6.32], "O92": [4.17, 1.71, 3.41], "O99": [10.26, 9.8, 4.06], "O100": [1.54, 1.12, 2.65], "O103": [3.44, 5.81, 2.03], "C106": [6.49, 4.22, 10.67]}}, {"charge": "−4", "unpaired_electrons": 0, "carriers": "some spread over the cell", "bonds_of_the_added_C": "O at 1.49, In at 2.14, In at 2.15, In at 2.23 Å", "unpaired_electrons_tried_in_either_method": [0], "starts": {"HSE06": 1, "r²SCAN": 18}, "largest_force_ev_per_angstrom": 0.028, "relaxed_positions_of_atoms_that_moved_over_0.15_angstrom": {"In3": [7.98, 2.29, 7.78], "In9": [4.88, 3.36, 9.53], "In11": [7.24, 8.43, 10.3], "In14": [7.33, 5.38, 8.95], "In19": [8.64, 10.71, 2.36], "In23": [8.04, 2.92, 0.59], "In24": [0.71, 11.05, 3.8], "In28": [9.67, 7.93, 3.16], "In35": [2.27, 2.77, 3.81], "In38": [7.16, 7.45, 5.34], "In42": [4.92, 6.48, 0.44], "O46": [7.7, 1.23, 9.8], "O48": [2.47, 4.7, 4.63], "O53": [2.63, 11.01, 4.53], "O54": [3.35, 3.13, 8.18], "O55": [5.35, 2.18, 5.91], "O56": [7.75, 0.26, 7.19], "O58": [9.86, 0.92, 2.58], "O63": [5.77, 6.94, 9.27], "O66": [6.38, 3.59, 7.99], "O69": [9.83, 8.94, 1.22], "O75": [6.07, 4.82, 1.18], "O76": [9.98, 3.24, 0.24], "O78": [7.77, 0.44, 4.26], "O80": [8.53, 3.72, 2.63], "O82": [6.67, 1.63, 1.61], "O85": [1.95, 8.98, 6.31], "O92": [4.17, 1.7, 3.41], "O99": [10.26, 9.8, 4.06], "O100": [1.55, 1.12, 2.64], "C106": [6.49, 4.22, 10.67]}}]}